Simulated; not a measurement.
{"formula": "NbCl4", "space_group": "C2/m", "property": "lattice thermal conductivity", "of": {"temperature_K": 600}, "method": {"name": "the phonons' Boltzmann equation with three-phonon, four-phonon and isotope scattering, and wave-like tunnelling between branches, on forces from r²SCAN+rVV10", "program": "The DFT code, phono3py 4.13 and FourPhonon 1.3, with our own scripts for the force constants", "known_error": "In our test of r²SCAN+rVV10 near 300 K on 14 crystals of layers or chains, and none of molecules, it was typically a factor of 1.4 from the measured value, and mostly too high."}, "notes": ["The conductivity is a mean over directions, for the perfect lattice as it is at 0 K, whether or not that survives to this temperature.", "The force constants were fitted to the forces in 142 randomly displaced supercells, with Born charges found by perturbation theory with r²SCAN.", "The strongest bonds set the cubic forces' share, which says little of a loosely held atom.", "The carriers' medians are weighted by the heat that each mode carries, and that of the free path needn't be the product of the other two. These medians follow whichever modes still carry the heat, so more scattering can raise them.", "Branches are counted from the lowest at each wavevector.", "The phonons' mesh has 990 wavevectors, and a listed mode's share of the heat is that of all its equivalent wavevectors together. The modes nearest Γ also stand for the longer waves that the mesh misses, so their shares, and those of the lowest frequencies, depend on the mesh. The four-phonon rates are sampled at random, so the lifetime and share of a mode that is scattered mostly that way can be far off.", "Tunnelling between branches is in the conductivity, and is left out of the shares of the heat and of the medians.", "An element's sites are numbered in the order in which the structure lists them.", "Wavevectors q are in the reciprocal axes of the conventional cell.", "The remaining notes are on the crystal's structure and ground state.", "The gap of a halide in r²SCAN+rVV10 is typically 25 to 35% too narrow, by our tests."], "caution": "Some of these results are doubtful; see the notes after them.", "values": {"conductivity_W_per_m_K": 1.3, "conductivity_by_axis_W_per_m_K": {"a": null, "b": 3.0, "c": null}, "principal_conductivities_W_per_m_K": [null, null, 3.0], "isotopically_pure_conductivity_W_per_m_K": 1.3, "conductivity_in_100_nm_grains_W_per_m_K": 1.1, "frequency_below_which_heat_is_carried_in_100_nm_grains_cm-1": {"50%": 56, "90%": 189}, "percent_of_heat_by_the_lowest_three_branches_in_100_nm_grains": 56, "lattice_thermal_diffusivity_mm2_per_s": 0.77, "isochoric_heat_capacity_MJ_per_m3_K": 1.66, "heat_carriers": {"median_free_path_nm": 5.2, "median_speed_km_per_s": 2.3, "median_lifetime_ps": 1.9, "percent_of_heat_capacity_that_carries_half_the_heat": 2.8}, "frequency_below_which_heat_is_carried_cm-1": {"50%": 52, "90%": 187}, "percent_of_heat_by_frequency_cm-1": {"0 to 50": 49, "50 to 100": 29, "100 to 150": 10, "150 to 200": 6, "200 to 250": 1, "250 to 300": 2, "over 300": 4}, "percent_of_heat_by_branch": {"1": 14, "2": 20, "3": 25, "4": 7, "5": 2, "6": 8, "7 to 30": 23}, "modes_that_carry_the_most_heat": [{"branch": 3, "at": "q = (0, 1/11, 0)", "equivalent_wavevectors": 2, "frequency_cm-1": 24, "speed_km_per_s": 5.3, "lifetime_ps": 27, "percent_of_heat": 3.5}, {"branch": 3, "at": "q = (0, 1/11, 1/9)", "equivalent_wavevectors": 4, "frequency_cm-1": 26, "speed_km_per_s": 4.7, "lifetime_ps": 13, "percent_of_heat": 3.1}, {"branch": 3, "at": "q = (1/5, 1/11, −1/9)", "equivalent_wavevectors": 4, "frequency_cm-1": 26, "speed_km_per_s": 4.8, "lifetime_ps": 12, "percent_of_heat": 2.9}, {"branch": 3, "at": "q = (1/5, 1/11, 0)", "equivalent_wavevectors": 4, "frequency_cm-1": 29, "speed_km_per_s": 4.5, "lifetime_ps": 7.7, "percent_of_heat": 1.6}, {"branch": 3, "at": "q = (1/5, 1/11, −2/9)", "equivalent_wavevectors": 4, "frequency_cm-1": 29, "speed_km_per_s": 4.0, "lifetime_ps": 8.2, "percent_of_heat": 1.2}, {"branch": 2, "at": "q = (0, 1/11, 2/9)", "equivalent_wavevectors": 4, "frequency_cm-1": 28, "speed_km_per_s": 3.8, "lifetime_ps": 8.4, "percent_of_heat": 1.0}, {"branch": 3, "at": "q = (0, 2/11, 1/9)", "equivalent_wavevectors": 4, "frequency_cm-1": 48, "speed_km_per_s": 4.8, "lifetime_ps": 3.5, "percent_of_heat": 0.7}, {"branch": 2, "at": "q = (0, 1/11, 1/9)", "equivalent_wavevectors": 4, "frequency_cm-1": 19, "speed_km_per_s": 2.5, "lifetime_ps": 9.2, "percent_of_heat": 0.6}], "heat_capacity_weighted_anharmonic_linewidth_percent_of_frequency": 6.0, "that_linewidth_without_four_phonon_scattering_percent": 3.6, "cubic_forces_at_classical_thermal_displacements_percent_of_harmonic": 24, "four_phonon_percent_of_heat_carrying_phonons_scattering": 31, "tunnelling_percent_of_conductivity": 15}, "structure": {"cell": {"a": 11.724, "b": 6.801, "c": 8.185, "beta": 131.88}, "sites": [["Nb", "4g", 0, 0.2194, 0], ["Cl", "4i", 0.2175, 0, 0.1807], ["Cl", "4i", 0.3099, 0, 0.8416], ["Cl", "8j", 0.0308, 0.2448, 0.3087]], "relaxed_in": "r²SCAN+rVV10", "starting_structure": "a measured one from the Crystallography Open Database"}, "ground_state": {"method": "r²SCAN+rVV10", "program": "dft", "energy_above_hull_meV_per_atom": 0, "magnetic_order": "none"}, "notes_on_the_results": {"notes": ["The direction of the lowest principal value lies 3° from the normal to b and c.", "The lowest value by direction isn't settled, since much of it is tunnelling between modes, which this method overestimates across weakly bound layers or chains. So only the highest counts as a value. The middle principal value, 0.48, may be too high, since 27% of it is tunnelling between modes, which this method overestimates across weakly bound chains or molecules.", "The conductivity would be 53% higher without four-phonon scattering, and 3% lower in the relaxation-time approximation.", "Our own correction for the longest sound waves, which phono3py's mesh samples poorly, gives 5% of the conductivity.", "The grains' walls are taken to scatter every phonon. The conductivity in grains includes 0.19 W/(m K) of tunnelling, which was calculated again with the walls' scattering added to the modes' widths.", "Tunnelling isn't calculated again for the mean values without four-phonon scattering and with one isotope of each element, but is held at 0.19 W/(m K).", "By the fitted force constants, the lowest optical mode at Γ is 49 cm⁻¹, with 100% of its kinetic energy on Cl (62% on Cl3 and 23% on Cl1); and the lowest mode of the waves that double the cell, at q = (0, 0, 1/2), is 21 cm⁻¹, moving the atoms mostly along a, with 59% of its kinetic energy on Cl (27% on Cl3 and 16% on Cl1) and 41% on Nb. Under 40 cm⁻¹ the fit can be off by tens of cm⁻¹, and can hide a weak instability. A mode can be low because its atoms are heavy, so these shares needn't show which atom is held most loosely.", "At 600 K its phonons are strongly damped. Heat then also shifts their frequencies, which is left out, and can change the value by a third or more.", "A separate calculation of its harmonic spectrum, by frozen waves, found no imaginary mode at its own wavevectors."]}, "run_times": {"this_property": ["Drawing of randomly displaced supercells: 1 s on 4 vCPUs (Intel Xeon).", "r²SCAN+rVV10 single point, 146 runs: from 6 s (30 atoms, 9 k-points) to 21 s (50 atoms, 16 k-points) on 16 vCPUs (AMD EPYC), summing to 28 min.", "r²SCAN DFPT permittivity and Born charges with their ground state (10 atoms, 96 k-points, further k-points of its own for the field's response): 16 s on 16 vCPUs (AMD EPYC).", "phono3py and FourPhonon, phonon Boltzmann transport with three-phonon scattering and randomly sampled four-phonon processes, after a fit of force constants to given forces (10 atoms, 990 three-phonon q-points): 7.5 min on 16 vCPUs (AMD EPYC).", "Together these used 9.6 vCPU-hours."]}}